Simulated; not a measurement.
{"formula": "Ni3Zn2In", "space_group": "P4/mmm", "property": "plasma frequency and Fermi velocity", "method": {"name": "r²SCAN", "program": "The DFT code and BoltzTraP2 26.3.1", "known_error": "In our tests on 28 metals, its plasma frequencies missed the measured ones by 13% in the median and were mostly too high, most of all in the magnets Fe and FeSn, at 1.7 and 2.6 times the measured."}, "notes": ["BoltzTraP2 interpolated the bands from 11781 irreducible k-points. The sums over the Fermi surface are at 300 K, without spin–orbit coupling. The plasma frequency is Drude's, unscreened. All electrons are taken to have one mean free path λ, which isn't calculated. Correlations that make electrons heavier are left out."], "values": {"plasma_frequency_eV": 5.73, "rms_fermi_velocity_1e5_m_per_s": 5.33, "resistivity_times_mean_free_path_1e-16_ohm_m2": 8.65, "lowest_plasma_frequency_eV": 5.64, "highest_plasma_frequency_eV": 5.89, "resistivity_times_mean_free_path_along_best_axis_1e-16_ohm_m2": 8.11, "resistivity_times_mean_free_path_along_worst_axis_1e-16_ohm_m2": 10.0}, "structure": {"cell": {"a": 2.907, "c": 9.057}, "sites": [["Ni", "1a", 0, 0, 0], ["Ni", "2g", 0, 0, 0.3063], ["Zn", "2h", 0.5, 0.5, 0.1537], ["In", "1d", 0.5, 0.5, 0.5]], "relaxed_in": "r²SCAN", "starting_structure": "a calculated one from the Alexandria database"}, "ground_state": {"method": "r²SCAN", "program": "dft", "energy_above_hull_meV_per_atom": 64, "magnetic_order": "none"}, "notes_on_the_results": {"notes": ["The plasma frequency is 5.64 eV in the ab plane and 5.89 along c, with a root mean square of 5.73. On their own k-mesh, these sums have 0.56 states per eV and atom at the Fermi level.", "The resistivity times λ is 8.11 × 10⁻¹⁶ Ω m² in the ab plane and 10.0 along c, with a harmonic mean of 8.65."]}, "run_times": {"this_property": ["r²SCAN single point with band energies, 7 runs (6 atoms, 588 k-points): from 11 s (bands at 105 k-points) to 25 s (bands at 320 k-points) on 4 vCPUs (AMD EPYC), summing to 2.2 min.", "r²SCAN single point with band energies, 21 runs (6 atoms, 588 k-points): from 6 s (bands at 867 k-points) to 16 s (bands at 906 k-points) on 16 vCPUs, summing to 3.5 min.", "BoltzTraP2, band interpolation and Boltzmann transport, 4 runs (6 atoms, 6 bands): from 11 s (243 irreducible k-points) to 23 s (1,598 irreducible k-points) on 4 vCPUs (AMD EPYC), summing to 65 s.", "BoltzTraP2, band interpolation and Boltzmann transport, 2 runs (6 atoms, 6 bands): 2.1 min (4,332 irreducible k-points) and 11 min (11,781 irreducible k-points) on 32 vCPUs (AMD EPYC).", "Together these used 8.2 vCPU-hours."]}}